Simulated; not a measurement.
{"formula": "Cd2SeS", "space_group": "I-42d", "property": "Seebeck coefficient against doping and temperature", "of": {"carriers": "electrons"}, "method": {"name": "Boltzmann equation at a constant relaxation time, on HSE06's bands with spin–orbit coupling, as our own script fitted them to its levels and r²SCAN's", "program": "The DFT code and BoltzTraP2 26.3.1", "known_error": "In our only tests with gaps over 1 eV in r²SCAN, on three oxides and TiCoSb, whose gaps reach 2.2 eV, it fell short of all 14 measured coefficients, typically by a third."}, "notes": ["BoltzTraP2 interpolated the bands from 114 k-points that symmetry leaves distinct, and misses further points near the edges by about 1 meV.", "Each mass is that of one parabolic band with as many electrons and the same conductivity or Seebeck coefficient.", "The values without an axis are for grains of all orientations side by side.", "While one sign of carrier conducts, the coefficient depends on how the relaxation time changes with energy, and not on its length. The second set of values has scattering in proportion to the density of states, which in doped crystals missed measurements by more, nearly always falling short, and sometimes had the wrong sign.", "The highest power factor is sought among the dopings of 10¹⁷ to 10²¹ per cm³ that give the coefficient the carriers' own sign, and leave the Fermi level within 0.5 eV of the gap.", "Doping only moves the Fermi level in the static crystal's bands, which is crude at 10²¹ per cm³. Phonon drag and polarons are left out, and whether the crystal can be so doped or so heated isn't calculated.", "The remaining notes are on the crystal's structure and ground state.", "The gap in r²SCAN+rVV10 is typically 20 to 30% too narrow, by our tests."], "caution": "Some of these results are doubtful; see the notes after them.", "values": {"net_doping_per_cm3": [1e+18, 1e+19, 1e+20, 1e+21], "seebeck_coefficient_microvolt_per_K": {"300 K": [-245, -89, -24, null], "600 K": [-335, -155, -48, null], "900 K": [-391, -204, -71, null]}, "seebeck_coefficient_with_scattering_by_density_of_states_microvolt_per_K": {"300 K": [-196, -55, -7, null], "600 K": [-280, -107, -16, null], "900 K": [-332, -148, -27, null]}, "seebeck_coefficient_by_axis_microvolt_per_K": {"a": {"300 K": [-245, -89, -24, null], "600 K": [-335, -155, -48, null], "900 K": [-391, -204, -71, null]}, "c": {"300 K": [-245, -89, -24, null], "600 K": [-335, -155, -48, null], "900 K": [-391, -204, -71, null]}}, "conductivity_over_relaxation_time_1e18_per_ohm_m_s": {"300 K": [0.19, 1.8, 13, null], "600 K": [0.18, 1.7, 13, null], "900 K": [0.17, 1.6, 13, null]}, "conductivity_over_relaxation_time_by_axis_1e18_per_ohm_m_s": {"a": {"300 K": [0.19, 1.8, 13, null], "600 K": [0.18, 1.7, 13, null], "900 K": [0.16, 1.6, 13, null]}, "c": {"300 K": [0.19, 1.8, 13, null], "600 K": [0.18, 1.7, 13, null], "900 K": [0.17, 1.6, 13, null]}}, "undoped_seebeck_coefficient_microvolt_per_K": {"900 K": -697}, "undoped_seebeck_coefficient_with_scattering_by_density_of_states_microvolt_per_K": {"900 K": -962}, "undoped_seebeck_coefficient_by_axis_microvolt_per_K": {"a": {"900 K": -701}, "c": {"900 K": -690}}, "undoped_conductivity_over_relaxation_time_1e18_per_ohm_m_s": {"900 K": 0.00011}, "undoped_conductivity_over_relaxation_time_by_axis_1e18_per_ohm_m_s": {"a": {"900 K": 0.00011}, "c": {"900 K": 0.00011}}, "undoped_carriers_of_each_sign_per_cm3": {"900 K": 560000000000000.0}, "fermi_level_above_the_conduction_band_bottom_eV": {"300 K": [0.0, 0.11, 0.45, null], "600 K": [-0.07, 0.09, 0.44, null], "900 K": [-0.16, 0.05, 0.42, null]}, "conductivity_mass_in_electron_masses": {"300 K": [0.15, 0.16, 0.22, null], "600 K": [0.16, 0.17, 0.22, null], "900 K": [0.17, 0.18, 0.22, null]}, "seebeck_mass_in_electron_masses": {"300 K": [0.14, 0.15, 0.17, null], "600 K": [0.15, 0.15, 0.17, null], "900 K": [0.15, 0.15, 0.17, null]}, "highest_power_factor_over_relaxation_time_1e10_W_per_m_K2_s": {"300 K": 1.5, "600 K": 4.1, "900 K": 7.4}, "doping_at_that_power_factor_per_cm3": {"300 K": 5e+18, "600 K": 1e+19, "900 K": 3e+19}, "seebeck_coefficient_at_that_power_factor_microvolt_per_K": {"300 K": -130, "600 K": -135, "900 K": -135}, "gap_of_these_bands_eV": 1.73}, "structure": {"cell": {"a": 5.976, "c": 11.94}, "sites": [["Cd", "8d", 0.2646, 0.25, 0.125], ["Se", "4a", 0, 0, 0], ["S", "4b", 0, 0, 0.5]], "relaxed_in": "r²SCAN+rVV10", "starting_structure": "a calculated one from the Alexandria database"}, "ground_state": {"method": "r²SCAN+rVV10", "program": "dft", "energy_above_hull_meV_per_atom": 4, "magnetic_order": "none"}, "notes_on_the_results": {"notes": ["The bands are r²SCAN's, corrected by a fit to HSE06's own levels at 36 k-points. Near the edges the fit misses a point that is left out of it by about 2 meV, on average.", "The bands have a gap of 1.73 eV, against a gap of 1.23 eV in r²SCAN with spin–orbit coupling.", "Within 0.3 eV of their bottom, the conduction bands have minima at Γ (one valley).", "The undoped values hang on the gap, and the coefficient above all on the assumption that electrons and holes have the same relaxation time. At 900 K they hold only for a perfect crystal, since a real one's defects can outnumber so few carriers. At 900 K the coefficient can be tens of μV/K off, since the sums count no state over 18 kT from the Fermi level. At 300 and 600 K the gap is too wide for the sums to give them.", "A null Seebeck coefficient at one doping is where the Fermi level would lie over 0.5 eV beyond the gap, which wasn't calculated."]}, "run_times": {"this_property": ["r²SCAN single point, 2 runs (8 atoms): 10 s (75 k-points) and 15 s (200 k-points) on 4 vCPUs (AMD EPYC).", "r²SCAN single point with band energies, 2 runs (8 atoms, 75 k-points): 8 s (bands at 3 k-points) and 16 s (bands at 49 k-points) on 4 vCPUs (AMD EPYC).", "r²SCAN+SOC single point with band energies, 4 runs (8 atoms, 75 k-points): from 11 s (bands at 12 k-points) to 25 s (bands at 78 k-points) on 16 vCPUs (AMD EPYC), summing to 67 s.", "r²SCAN+SOC single point with band energies (8 atoms, 75 k-points, bands at 5 k-points): 23 s on 4 vCPUs (AMD EPYC).", "Gaussian-process model of a hybrid's correction to the bands, 3 runs: 1 s each on 4 vCPUs (AMD EPYC), summing to 3 s.", "HSE06+SOC single point with band energies, 2 runs (8 atoms, 16 k-points, light settings): 1.9 min (bands at 13 k-points) and 2.7 min (bands at 18 k-points) on 16 vCPUs (AMD EPYC).", "BoltzTraP2, band interpolation and Boltzmann transport (8 atoms, 14 bands, 114 irreducible k-points): 8 s on 4 vCPUs (AMD EPYC).", "BoltzTraP2, band interpolation and search for valleys (8 atoms, 14 bands, 114 irreducible k-points): 7 s on 4 vCPUs (AMD EPYC).", "Together these used 97 vCPU-minutes."]}}